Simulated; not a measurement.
{"formula": "MgHg2CdS4", "space_group": "I-42m", "property": "relaxed structure and formation energy", "method": {"name": "r²SCAN+rVV10", "program": "dft", "known_error": "On compounds with a large volume per atom in our tests, it missed measured formation enthalpies by 0.06 eV per atom and volumes by 1.7% on average. Its competing phases and elements may have used any of our builds. Put on one zero, their energies agreed within 0.13 meV per atom in nine of ten, but about one magnetic run in fifty ended in another state."}, "notes": ["A learned potential took the relaxation's first steps, and DFT finished it. No distortion of lower symmetry was looked for, except any that an order of spins or orbitals brings, so the crystal may be unstable against one.", "The values with spin–orbit coupling rest on a further run, with no atom moved. All the others leave it out.", "The hull is built from a list of measured and predicted phases of these elements, in the same method. Most of those were relaxed by a learned potential and then loosely by DFT, which in a few left the potential's cell as it was.", "Our list of phases has no other structure of this formula, so none was compared.", "Without spin–orbit coupling, a narrow gap in r²SCAN+rVV10 of a compound of Sb, Te, Hg or Tl can be too wide as well as too narrow."], "values": {"formation_energy_eV_per_atom": -0.7, "energy_above_hull_meV_per_atom": 42, "cohesive_energy_eV_per_atom": 2.82, "band_gap_eV": 1.12, "gap_is_direct": true, "least_direct_gap_eV": 1.12, "density_g_per_cm3": 5.62, "volume_Å3_per_atom": 24.61, "magnetic_order": "none", "formation_energy_with_spin_orbit_eV_per_atom": -0.706, "band_gap_with_spin_orbit_eV": 1.1, "least_direct_gap_with_spin_orbit_eV": 1.1, "dimensions_of_bonding": 3, "is_polar": false, "nearest_neighbours_Å": {"Mg–S": 2.44, "Cd–S": 2.53, "Hg–S": 2.55}, "neighbours": {"Mg": "4 S at 2.44 Å [MgS₄ tetrahedron]", "Hg": "4 S at 2.55 Å [HgS₄ tetrahedron]", "Cd": "4 S at 2.53 Å [CdS₄ tetrahedron, angles 107 to 114°]", "S": "1 Mg at 2.44 Å, 1 Cd at 2.53 Å and 2 Hg at 2.55 Å"}, "lowest_mixture_of_other_formulas": [{"formula": "HgS", "space_group": "P3_221", "share_of_atoms": 0.5, "formation_energy_eV_per_atom": -0.242, "structure_is_from": "the Materials Project"}, {"formula": "CdS", "space_group": "P6_3mc", "share_of_atoms": 0.25, "formation_energy_eV_per_atom": -0.786, "structure_is_from": "the Materials Project"}, {"formula": "MgS", "space_group": "Fm-3m", "share_of_atoms": 0.25, "formation_energy_eV_per_atom": -1.699, "structure_is_from": "the Materials Project"}], "energy_above_that_mixture_meV_per_atom": 42}, "structure": {"cell": {"a": 5.839, "c": 11.551}, "sites": [["Mg", "2a", 0, 0, 0], ["Hg", "4d", 0, 0.5, 0.25], ["Cd", "2b", 0, 0, 0.5], ["S", "8i", 0.2431, 0.2431, 0.12]], "relaxed_in": "r²SCAN+rVV10", "before_relaxation": {"source": "a calculated one from the Alexandria database", "space_group": "I-42m", "cell": {"a": 5.916, "c": 11.73}, "sites": [["Mg", "2a", 0, 0, 0], ["Hg", "4d", 0, 0.5, 0.25], ["Cd", "2b", 0, 0, 0.5], ["S", "8i", 0.2428, 0.2428, 0.1196]]}}, "notes_on_the_results": {"notes": ["Through its 4 S, Mg shares corners with 8 Hg and 4 Cd. Through its 4 S, Hg shares corners with 4 Mg, 4 Hg (Hg–S–Hg 108°) and 4 Cd. Through its 4 S, Cd shares corners with 4 Mg and 8 Hg.", "The formation energy is relative to hcp Mg, solid Hg, hcp Cd and orthorhombic S₈.", "No moments survive from a start with parallel spins.", "The band gap is direct, at Γ."]}, "run_times": {"relaxation_and_ground_state": ["r²SCAN+rVV10 single point, 3 runs (8 atoms): from 6 s (32 k-points) to 11 s (75 k-points, spin-polarised) on 4 vCPUs (AMD EPYC), summing to 27 s.", "r²SCAN+rVV10 relaxation (8 atoms, 75 k-points, 5 steps): 13 s on 4 vCPUs (AMD EPYC).", "r²SCAN+rVV10 single point with band energies, 2 runs (8 atoms, 75 k-points): 9 s (bands at 3 k-points) and 15 s (bands at 49 k-points) on 4 vCPUs (AMD EPYC).", "r²SCAN+rVV10+SOC single point with band energies (8 atoms, 32 k-points, bands at 7 k-points): 14 s on 4 vCPUs (AMD EPYC).", "Together these used 5.2 vCPU-minutes."]}}